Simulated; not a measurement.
{"formula": "YGaO3", "space_group": "Pnma", "property": "point defect", "of": {"defect": "Ga on Y's site"}, "method": {"name": "r²SCAN supercell at one k-point, searched from several starting structures in PBEsol, relaxed in VASP, given its energies by single points in our DFT code, corrected for its size, and set against HSE06's band edges", "program": "VASP 6.6.1 for the supercells' structures, with our DFT code for their energies, our DFT code for the band edges and the permittivity, and pydefect 0.10.1 for the correction", "known_error": "This sort of defect wasn't checked systematically, but donors' levels deeper than 0.1 eV were 0.4 eV from measured ones on average, and anion vacancies' 0.6 eV, and localised holes were up to 0.8 eV too deep; formation energies were 0.5 eV off for Schottky and Frenkel pairs, nearly all in halides, and a like calculation of neutral oxygen vacancies was 0.8 eV off. All those tests but the oxygen vacancies' had VASP's energies for the supercells, and not our DFT code's. The cells weren't relaxed again in our DFT code, which would usually change the energies only slightly. A capture's relaxation and emission peak are more sensitive to that."}, "notes": ["Charges from +2 to −2 were calculated, in a supercell of 80 atoms whose images lie 10.5 Å apart. There, at one mean-value k-point, away from Γ, VASP relaxed 16 defect structures with PBEsol, and then, with r²SCAN, the best at each charge that the defect held. A relaxation stops, often at its first step in the second functional, once it is predicted to gain under 4 meV more in the first or 8 meV in the second, and that gain is counted. One that runs out of steps may have up to 50 meV left. The size correction (after Kumagai and Oba) uses a static permittivity of 17.5 to 19.9 by axis.", "The remaining notes are on the crystal's structure and ground state.", "The gap in r²SCAN is typically 20 to 30% too narrow, by our tests."], "caution": "Some of these results are doubtful; see the notes after them.", "values": {"host_band_gap_eV": 5.82, "stable_charges": [1, 0, -2], "further_charges_may_be_stable": true, "transition_levels": [{"charges": "+1/0", "above_valence_band_eV": 0.76, "below_conduction_band_eV": 5.05, "kind": "hole localised at the defect"}, {"charges": "0/-2", "above_valence_band_eV": 4.75, "below_conduction_band_eV": 1.06}], "formation_energy_with_fermi_level_at_valence_band_top_eV": {"+2": null, "+1": 0.74, "0": 1.5, "-1": 6.33, "-2": 11.02}, "formation_energy_with_fermi_level_in_mid_gap_eV": 1.5, "growth_for_these_energies": {"favours_the_defect": "most", "chemical_potentials_from_elements_at_0_K_eV": {"Ga": -3.82, "Y": -8.03}, "in_equilibrium_with": ["the phases into which the crystal would decompose, in its place", "solid Y₃Ga₅O₁₂ from the Materials Project"]}, "unpaired_electrons": {"+1": 1, "0": 0, "-2": 0}, "capture_of_a_carrier": {"charge_before": -2, "captures": "hole", "zero_phonon_line_eV": 4.68, "relaxation_energy_eV": 1.39, "mean_phonon_energy_meV": 50, "huang_rhys_factor": 27.6, "classical_barrier_to_nonradiative_capture_eV": 1.96, "emission_peak_if_radiative_eV": 3.29, "emission_width_at_300_K_eV": 0.72}}, "structure": {"cell": {"a": 5.536, "b": 7.545, "c": 5.256}, "sites": [["Y", "4c", 0.0671, 0.25, 0.4821], ["Ga", "4a", 0, 0, 0], ["O", "4c", 0.4651, 0.25, 0.6057], ["O", "8d", 0.197, 0.5543, 0.6952]], "relaxed_in": "r²SCAN", "starting_structure": "a calculated one from the Materials Cloud three-dimensional crystals database, as copied in the data set Massive Atomic Diversity"}, "ground_state": {"method": "r²SCAN", "program": "our DFT code", "energy_above_hull_meV_per_atom": 31, "magnetic_order": "none"}, "notes_on_the_results": {"notes": ["Aligned by the mean electrostatic potential, HSE06's valence-band top lies 0.78 eV below r²SCAN's, and its conduction-band bottom 0.24 eV above r²SCAN's, whose gap is 4.80 eV with the supercell's settings. Unless it is said below, a deep level stays put while those edges move, so its depth changes by that edge's shift.", "The formation energies and levels are from single points in our DFT code with r²SCAN, at the same k-point, on the structures that VASP relaxed: the perfect cell's and the defect's at charges of +2, 0, −1 and −2, and also as the trapped hole distorts it. The elements' energies are our DFT code's too, as the chemical potentials are. The structures, the spins, the orbitals that decide which states count and the relaxation that follows a capture are VASP's. So are r²SCAN's own gap and band edges above, and the energy by which the perfect crystal traps a carrier, which therefore compares only roughly with the energies here.", "At the level (+1/0) the hole is localised on a pair of O that were 2.73 Å apart. Its energy is taken from the orbital that it empties, in the distorted cell with that orbital filled, since r²SCAN would spread it out, and moves with the valence-band top from r²SCAN to HSE06. The level (0/−2) takes more than one electron at once, but there the charge −1 lies 0.07 eV higher, so near that a negative U isn't shown.", "At a charge of 0, it has 6 O at 1.89 to 2.80 Å, where Y had 8 O at 2.24 to 2.65 Å (of which 2 O are now 2.96 Å away), and lies 0.3 Å off the site. At a charge of −2, it has 3 O at 2.27 Å, where Y had 8 O at 2.24 to 2.65 Å (of which 5 O are now 2.76 to 2.91 Å away), and lies 0.3 Å off the site. At a charge of +1 the defect has the localised hole. It is shared by two O, which close from 2.73 to 2.41 Å and hold 51% and 26% of its orbital.", "At a charge of +2 it or the atoms near it can rearrange, but the best such structure that was found didn't come out stable: it has 6 O at 1.96 to 2.71 Å, where Y had 8 O at 2.24 to 2.65 Å (of which 2 O are now 2.61 to 3.07 Å away), and lies 0.5 Å off the site, and one O atom has moved 1.3 Å off its site.", "These energies put the crystal 31 meV per atom above its competing phases of other formulas, so it is taken as level with them, which narrows the chemical potentials' range or fixes them.", "At a charge of −2 the defect can capture a hole from the valence-band top, which frees 4.68 eV. The atoms then move, by 2.5 amu^½ Å in mass-weighted distance, and give 1.39 eV to phonons, so the emission peaks at 3.29 eV. Of that relaxation, 0.37 eV is the correction for the cell's size, mostly for the ions' polarisation beyond it. The motion and its forces are only those within the cell. By the forces that set off that motion, the phonons' mean energy is 50 meV, and so the Huang–Rhys factor is 28. That makes the band 0.62 eV wide at half its height in the cold, and 0.72 eV at 300 K. The two states' parabolas cross 2.0 eV up, which is the classical barrier to capture without light. Any error in HSE06's gap passes into these energies. This capture is at the level (−1/−2), 4.68 eV above the valence-band top and 1.14 eV below the conduction-band bottom. That isn't among the levels above, since the state at a charge of −1 misses being stable by 0.07 eV where it comes nearest. In that state, with one unpaired electron and 51% of the atoms' spin on one Ga, it has 3 O at 1.96 to 2.02 Å, where Y had 8 O at 2.24 to 2.65 Å (of which 5 O are now 2.74 to 2.99 Å away), and lies 0.4 Å off the site. Stiff modes rule the phonons' mean energy, so the Huang–Rhys factor is a lower bound. The hole is taken from its band's edge, though by this method it first traps itself in this crystal, by 0.55 eV, which would lower the zero-phonon line by as much. In our tests in GaN, this method's emission peaks were 0.15 to 0.9 eV too low.", "By this method a hole also traps itself in the perfect crystal, by 0.55 eV, so no more than the rest of its depth binds it to the defect.", "O₂ is taken as no richer than at 1000 K and 1 bar, and all else is at 0 K. With the Fermi level less than 0.31 eV below the conduction-band bottom its energy is below zero, so it would form until it had pushed the Fermi level back.", "An electron that might trap itself beside it wasn't sought. Places off the site weren't searched at a charge of 0, and so small an ion may lie lower at one. Only the nearest neighbours are listed, so longer bonds may be left out. HSE06 often makes so wide a gap too narrow, by a few tenths of an eV or, in the widest, by over 2 eV, so levels may lie further from one edge or both than is given, and one just inside the true gap may be missed. The edges' error also passes into the formation energies of charged states, and of those with a shallow or localised carrier.", "With two or more holes, this defect may have a lower structure than the search found, since the atoms around it can then bond or move in more ways than were tried. So the values that this is likeliest to change aren't given, and the others are for the structures that were found."]}, "run_times": {"this_property": ["Our DFT code, r²SCAN single point, 7 runs: from 10 s (20 atoms, 54 k-points) to 36 s (80 atoms, 1 k-point, spin-polarised, charged cell) on 4 vCPUs, summing to 2.6 min.", "Our DFT code, HSE06 single point with band energies (20 atoms, 24 k-points, bands at 2 k-points): 43 s on 16 vCPUs (AMD EPYC).", "Our DFT code, r²SCAN single point with band energies, 2 runs (20 atoms, 96 k-points): 16 s (bands at 4 k-points) and 23 s (bands at 14 k-points) on 4 vCPUs.", "Our DFT code, r²SCAN DFPT Γ-point phonons, permittivity and Born charges with their ground state (20 atoms, 54 k-points, further k-points of its own for the field's response): 30 s on 16 vCPUs (AMD EPYC).", "pydefect, finite-size charge corrections, 28 runs: 2 to 3 s each on 4 vCPUs (AMD EPYC), summing to 74 s.", "Its runs, timed or not, include those on the perfect crystal, and any on an element, but not those behind its hull of competing phases."]}}